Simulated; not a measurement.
{"formula": "SnS", "space_group": "P4/m", "property": "electric field gradients and quadrupole couplings", "method": {"name": "r²SCAN+rVV10", "program": "dft", "known_error": "In our tests on 74 crystals, 83 quadrupole couplings of various elements lay typically 10% from the measured ones, and within 25% four times in five, though small ones can be far off."}, "notes": ["The gradients are for atoms at rest. Vzz is the tensor's principal value of largest size. A coupling is the size of eQVzz/h, for the isotope's tabulated quadrupole moment Q (Stone, IAEA, INDC(NDS)-0833, 2021). A site's number counts its element's sites in the structure's order.", "Spin–orbit coupling is left out, which can move the gradients at and beside Sn. In our tests it moved some heavy elements' by next to nothing, and Bi's in Bi₂Se₃ by over half."], "caution": "The crystal's structure or ground state is in some doubt; see the notes after the results.", "structure": {"cell": {"a": 11.169, "c": 3.761}, "sites": [["Sn", "4j", 0.0726, 0.288, 0], ["Sn", "4k", 0.306, 0.59, 0.5], ["S", "4j", 0.176, 0.5045, 0], ["S", "4k", 0.1937, 0.7977, 0.5]], "relaxed_in": "r²SCAN+rVV10", "starting_structure": "a calculated one from the Alexandria database"}, "values": {"sites": {"Sn1": {"Vzz_1e21_V_per_m2": -12.9, "asymmetry": 0.76}, "Sn2": {"Vzz_1e21_V_per_m2": -13.7, "asymmetry": 0.1}, "S1": {"Vzz_1e21_V_per_m2": -10.3, "asymmetry": 0.36, "Vzz_axis": "at right angles to c", "isotope": "33S", "quadrupole_coupling_size_MHz": 17.3, "highest_NQR_line_MHz": 8.83}, "S2": {"Vzz_1e21_V_per_m2": -4.61, "asymmetry": 0.35, "Vzz_axis": "at right angles to c", "isotope": "33S", "quadrupole_coupling_size_MHz": 7.74, "highest_NQR_line_MHz": 3.95}}}, "ground_state": {"method": "r²SCAN+rVV10", "program": "dft", "energy_above_hull_meV_per_atom": 124, "magnetic_order": "none"}, "notes_on_the_results": {"notes": ["By Löwdin's projections, S1's p orbital along the axis of Vzz holds 1.75 electrons, and the two across it 1.44 each on average; S2's p orbital along the axis of Vzz holds 1.65 electrons, and the two across it 1.47 each on average. These counts move charge from anions to cations, so they compare only between sites with like neighbours, and to about 0.03 electron. In our tests such counts followed large changes of a gradient, but not always those of about 10%.", "The remaining notes are on the crystal's structure and ground state.", "The crystal lies 124 meV per atom above another structure of this formula, a measured one (COD 8104281) in space group Pnma.", "At its size, the gap in r²SCAN+rVV10 is typically 20 to 40% too narrow, by our tests, and can be under half the real one."]}, "run_times": {"this_property": ["r²SCAN+rVV10 single point with electric field gradients (16 atoms, 80 k-points): 14 s on 4 vCPUs (AMD EPYC).", "r²SCAN+rVV10 single point (16 atoms, 80 k-points): 19 s on 4 vCPUs (AMD EPYC).", "Together these used 2.2 vCPU-minutes."]}}